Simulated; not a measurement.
{"formula": "FeSi", "space_group": "P2_1/c", "property": "magnetic moments under pressure", "method": {"name": "r²SCAN, from cells of slightly less and more volume with the shape and atoms relaxed, at 0 K", "program": "dft", "known_error": "In our tests of r²SCAN on three strongly magnetic metals, the net moment's fall with pressure was within 12% of the measured one in two of them, but three times too small in YFe₂, and in 29 crystals whose d ln m/d ln V was 1 or more, another meta-GGA found no magnetic order in half, and typically differed by a factor of two in the rest."}, "notes": ["The remaining notes are on the crystal's structure and ground state.", "r²SCAN puts the magnetic metals Cr, Fe and Co too low in energy beside many of their compounds, so one that has been made can seem unstable, most of all where that element is among its competing phases.", "r²SCAN can give a metal moments that are too large, or that the real one lacks, and can choose the wrong order."], "caution": "The crystal's structure or ground state is in some doubt; see the notes after the results.", "values": {"log_moment_slope_with_log_volume": 2.24, "hydrostatic_bulk_modulus_GPa": 186}, "measured": ["Measured on FeSi (B20, P213): bulk modulus 176 GPa (single crystal, single-crystal X-ray diffraction).", "Measured on FeSi (P213): bulk modulus 178 GPa (X-ray diffraction in a diamond anvil cell).", "Measured on FeSi (B20, P213): bulk modulus 160 GPa (powder, neutron diffraction)."], "structure": {"cell": {"a": 4.382, "b": 4.363, "c": 5.254, "beta": 119.31}, "sites": [["Fe", "4e", 0.1782, 0.1444, 0.3885], ["Si", "4e", 0.3234, 0.6478, 0.597]], "relaxed_in": "r²SCAN", "starting_structure": "a calculated one from the Alexandria database"}, "ground_state": {"method": "r²SCAN", "program": "dft", "energy_above_hull_meV_per_atom": 45, "magnetic_order": "antiferromagnetic"}, "notes_on_the_results": {"notes": ["With 2% less and more volume (steps of 0.02 in ln V), and the shape and atoms relaxed, in the same magnetic order, the pressure changes by +3.96 and −3.50 GPa, which is a bulk modulus of 186 GPa. Each 1% of volume changes a by 0.28%, b by 0.21% and c by 0.45%, and the angles too.", "The integral of the spin density's size, which is 0.86 μB per atom, changes by −4.38% when squeezed and by +4.56% when stretched, so d ln m/d ln V is 2.24.", "The remaining notes are on the crystal's structure and ground state.", "The crystal lies 45 meV per atom above another structure of this formula, one from the Materials Project in space group P2_13.", "Against the structure on which the magnetic orders were first compared, the lowest one's relaxation strains the crystal by up to 2.3% and shifts atoms by up to 0.06 Å."]}, "run_times": {"this_property": ["r²SCAN relaxation in a fixed cell, 9 runs (16 atoms, 540 k-points, spin-polarised): from 22 s (2 steps) to 59 s (5 steps) on 16 vCPUs (AMD EPYC), summing to 6.4 min."]}}